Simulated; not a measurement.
{"molecule": "CrO2", "what": "The cross section and rate for the ionisation of chromium dioxide by electrons, with its polarisability, in the gas", "formula": "CrO2", "about": "Each species is calculated as one molecule in vacuum, in its lowest form found. Molecules are chosen to fill series, and some have never been made.", "series": ["The ions of MO2, in the gas", "The ions of CrOₙ, in the gas", "The ions of CrO2Fₙ, in the gas", "The ions of CrO2Clₙ, in the gas", "The ions of CrO2Brₙ, in the gas", "The ions of CrO2(OH)ₙ, in the gas"], "method": {"structure": "The lowest form found of the neutral, a triplet, from starts that the learned potential OrbMol-v2 proposed. It was relaxed in ωB97X-D3(BJ), in PySCF.", "cross_section": "The binary-encounter-Bethe (BEB) model of Kim and Rudd (Phys. Rev. A 50, 3954), a formula with no fitted constant, on the binding and kinetic energies of Hartree–Fock orbitals from PySCF 2.15.1. Those are in def2-TZVP. The level with the largest share (80%) of the orbital that ωB97X-D3(BJ)'s ion lacks is moved to ωB97M-V's vertical ionisation energy, as is any that lies above that, and the others keep Hartree–Fock's energies, which are often too deep. The rates depend strongly on those levels, so they're rougher than the peak. It's the total over all the ions that a collision gives, but leaves out excitation followed by autoionisation. Orbitals of like energies are listed together. Atoms beyond Ne have that basis uncontracted, and SBKJC core potentials, after Huo and Kim (Chem. Phys. Lett. 319, 576). Ionisation from those cores is left out.", "on_G₀W₀'s_levels": "The same sum, on ωB97X-D3(BJ)'s orbitals in that basis, with their binding energies from PySCF's G₀W₀ (density-fitted, by analytic continuation), and with no level moved. Each estimates a band of the photoelectron spectrum, without spin–orbit coupling, though beyond about 20 eV a real band often breaks up into satellites. Levels that DFT puts deeper than 40 eV only keep DFT's energies, and are marked so. A level's make-up is Löwdin's, in the free atoms' orbitals. Each spin has levels of its own, which only roughly stand for the ion's multiplets.", "dipole_and_polarisability": "ωB97M-V without its VV10 term, in PySCF, with all electrons in x2c-TZVPPall and diffuse functions. The polarisability is the electronic part alone, from the dipole in small static fields."}, "checks_against_measurements": ["On 1 measured peak cross section of a transition metal's compound, BEB on Hartree–Fock's levels is off by 0.30 Å² (2.0%), but that is too few to judge. BEB on G₀W₀'s levels is off by 9.7%.", "The rates, and the cross sections away from the peak, aren't checked.", "On 23 measured first photoelectron bands of transition metals' compounds (mostly closed shells), G₀W₀ is off by a mean of 0.25 eV (2.6%) and at most 0.7 eV, which passes the limit of 5% that was set beforehand. Their deeper levels aren't checked.", "On 16 measured polarisabilities (of hydrides, halides, three metallocenes and OsO4), ωB97M-V is off by a mean of 0.31 Å³ (3.6%), which passes the limit of 6% that was set beforehand, as do its trends. It had no case like this one, so this counts as unchecked."], "doubts": ["Some of these results are doubtful; see the notes after them."], "vertical_ionisation_energy_eV": {"ωB97M-V": 10.3, "PBE0-D3(BJ)": 10.27, "r²SCAN-D4": 10.01, "B2GP-PLYP-D3(BJ)": 11.69, "CCSD(T)": 10.38}, "Hartree–Fock_orbitals_[binding_eV,kinetic_eV,electrons]": [[8.7, 46.2, 1, "moved to the ionisation energy"], [11.2, 61.3, 1], [12.0, 63.0, 1], [13.8, 67.6, 1], [14.5, 62.7, 1], [15.1, 62.8, 1], [15.1, 87.3, 1], [15.6, 75.9, 2], [15.7, 106.6, 1], [15.8, 63.3, 1], [16.3, 71.6, 1], [17.1, 146.9, 2], [31.5, 84.6, 1], [32.7, 79.0, 1], [34.5, 89.1, 1], [35.4, 84.4, 1], [59.1, 83.5, 2], [62.7, 81.4, 1], [67.2, 82.1, 1], [69.1, 85.3, 2], [96.1, 45.8, 1], [102.8, 46.1, 1], [559.5, 794.6, 4]], "BEB_cross_section_Å²": {"12 eV": 0.113, "15 eV": 0.48, "20 eV": 1.59, "30 eV": 3.3, "50 eV": 4.95, "70 eV": 5.55, "100 eV": 5.76, "200 eV": 5.11, "500 eV": 3.32, "1000 eV": 2.1}, "its_peak": {"eV": 100, "Å²": 5.76}, "BEB_rate_coefficient_for_Maxwellian_electrons_m³_per_s": {"kT = 2 eV": {"value": 7.9e-17, "with_the_methods'_highest_and_lowest_ionisation_energies": [5.2e-17, 8.7e-17]}, "kT = 3 eV": {"value": 7.5e-16, "with_the_methods'_highest_and_lowest_ionisation_energies": [5.8e-16, 7.9e-16]}, "kT = 5 eV": {"value": 5.6e-15, "with_the_methods'_highest_and_lowest_ionisation_energies": [4.9e-15, 5.8e-15]}, "kT = 10 eV": {"value": 3.3e-14, "with_the_methods'_highest_and_lowest_ionisation_energies": [3e-14, 3.3e-14]}}, "on_G₀W₀'s_levels": {"G₀W₀_levels_[binding_eV,kinetic_eV,electrons,make-up]": [[10.2, 91.6, 2, "65% O 2p, 30% Cr 3d"], [10.9, 68.0, 1, "97% O 2p"], [11.2, 68.5, 1, "98% O 2p"], [11.8, 63.4, 2, "91% O 2p"], [12.3, 115.1, 2, "66% Cr 3d, 31% O 2p"], [13.0, 71.6, 1, "66% O 2p, 33% Cr 3d"], [13.3, 81.2, 2, "59% O 2p, 38% Cr 3d"], [13.6, 90.1, 1, "54% O 2p, 40% Cr 3d"], [13.7, 78.6, 1, "69% O 2p, 23% Cr 3d"], [14.0, 86.4, 1, "60% O 2p, 30% Cr 3d"], [27.4, 88.5, 2, "91% O 2s"], [28.4, 83.5, 2, "80% O 2s"], [53.2, 83.0, 2, "100% Cr 3p", "DFT's"], [56.4, 83.1, 3, "98% Cr 3p", "DFT's"], [56.9, 81.9, 1, "96% Cr 3p", "DFT's"], [84.1, 45.3, 1, "97% Cr 3s", "DFT's"], [86.6, 45.6, 1, "97% Cr 3s", "DFT's"], [522.9, 793.9, 4, "100% O 1s", "DFT's"]], "BEB_cross_section_Å²": {"12 eV": 0.179, "15 eV": 0.986, "20 eV": 2.45, "30 eV": 4.41, "50 eV": 6.27, "70 eV": 6.94, "100 eV": 7.14, "200 eV": 6.28, "500 eV": 4.04, "1000 eV": 2.55}, "its_peak": {"eV": 96, "Å²": 7.15}, "BEB_rate_coefficient_for_Maxwellian_electrons_m³_per_s": {"kT = 2 eV": 1.4e-16, "kT = 3 eV": 1.3e-15, "kT = 5 eV": 8.6e-15, "kT = 10 eV": 4.5e-14}, "agreement": "Its first level, at 10.19 eV, is 1% below ωB97M-V's vertical ionisation energy. Its peak is 24% above that on Hartree–Fock's levels, and its rate at kT = 3 eV is 67% above theirs."}, "in_ωB97M-V": {"dipole_moment_D": 4.24, "mean_polarisability_Å³": 5.49}, "atoms_in_ωB97X-D3(BJ)_Å": "Cr 0.000 0.000 0.000; O 1.518 0.387 -0.219; O -1.311 0.198 -0.863", "notes_on_the_results": {"doubts": ["The double hybrid lies 1.39 eV outside the other functionals' range for the vertical ionisation energy. Either side may be wrong, as where one determinant describes a species badly.", "In the reference determinant of B2GP-PLYP-D3(BJ), CrO2 is a mixture of spins (⟨S²⟩ is 2.19, against 2.00 for a pure triplet), which makes B2GP-PLYP-D3(BJ) less sure.", "In ωB97M-V, CrO2⁺ at the neutral's structure is a mixture of spins (⟨S²⟩ is 1.45, against 0.75 for a pure doublet), and no energy is corrected for that."]}, "run_times": ["ωB97X-D3(BJ) relaxations of a neutral species, with its vibrations, and its single points in four functionals and with spin–orbit coupling, and its ions at that structure, its Hartree–Fock orbitals and its dipole in small fields, in PySCF (3 atoms): 325 s on 4 vCPUs (AMD EPYC).", "ωB97X-D3(BJ) single points of a neutral and its cation, with the neutral's Hartree–Fock orbitals and G0W0 levels, in PySCF (3 atoms): 38 s on 4 vCPUs (AMD EPYC)."]}